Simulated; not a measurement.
{"formula": "K2Pt(NO2)3Cl3", "space_group": "P2_1/m", "property": "spin–orbit splittings at the band edges", "method": {"name": "r²SCAN with spin–orbit coupling", "program": "dft", "known_error": "In our tests on 11 semiconductors with no atom heavier than tellurium, r²SCAN's split-off energies were typically 5% under the measured ones (in Carrier and Wei, arXiv:cond-mat/0403409), while its gaps are usually too narrow, and its spin splittings have had only one test against measurement (Sakano et al., arXiv:1205.3005)."}, "notes": ["The bands, and so the gap, were made self-consistent with spin–orbit coupling, with no atom moved.", "The crystal has an inversion, which with time reversal keeps every level twofold, so no band's spins are split.", "Coordinates of k are in the reciprocal axes of the conventional cell.", "The remaining notes are on the crystal's structure and ground state.", "In our tests on compounds of Rh, Ir, Pd, Pt or Au with oxygen or a halogen, the gap in r²SCAN was typically 30 to 50% narrower than HSE06's, which may itself be too wide."], "values": {"r²SCAN_gap_without_the_coupling_eV": 3.11, "r²SCAN_gap_with_the_coupling_eV": 3.07, "valence_top_at": "Γ", "conduction_bottom_at": "zone-boundary point k = (0, 0.5, 0.5)", "valence_spin_splitting_meV": 0, "valence_spin_splitting_coefficient_α_eV_Å": 0, "conduction_spin_splitting_meV": 0, "conduction_spin_splitting_coefficient_α_eV_Å": 0}, "structure": {"cell": {"a": 6.545, "b": 7.608, "c": 10.96, "beta": 100.12}, "sites": [["K", "2e", 0.1193, 0.25, 0.1151], ["K", "2e", 0.7048, 0.25, 0.463], ["Pt", "2e", 0.393, 0.25, 0.755], ["N", "2e", 0.5726, 0.25, 0.9316], ["N", "4f", 0.1995, 0.0559, 0.8005], ["Cl", "2e", 0.2058, 0.25, 0.5477], ["Cl", "4f", 0.3867, 0.5273, 0.3027], ["O", "2e", 0.4917, 0.25, 0.0237], ["O", "2e", 0.7589, 0.25, 0.9348], ["O", "4f", 0.1411, 0.0628, 0.9], ["O", "4f", 0.1477, 0.5611, 0.7255]], "relaxed_in": "r²SCAN", "starting_structure": "a calculated one from the Materials Project"}, "ground_state": {"method": "r²SCAN", "program": "dft", "energy_above_hull_meV_per_atom": 5, "magnetic_order": "none"}, "notes_on_the_results": {"notes": ["Without the coupling, neither edge is a threefold level that lies clear of the other bands, so no split-off energy is given."]}, "run_times": {"this_property": ["r²SCAN+SOC single point with band energies (30 atoms, 24 k-points, with a search for the band edges over many further k-points): 29 s on 16 vCPUs (AMD EPYC)."]}}